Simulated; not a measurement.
{"formula": "C4H9O3ReS", "space_group": "P2_12_12_1", "property": "spontaneous polarisation and its reversal", "method": {"name": "the symmetry of the structure as r²SCAN+rVV10 relaxed it, within 0.03 Å", "program": "dft", "known_error": "A shallow polar well can be lost in this method, as that of SbSI, a real ferroelectric, was in our tests."}, "notes": ["The values leave out spin–orbit coupling.", "The remaining notes are on the crystal's structure and ground state.", "In a crystal of molecules, the gap in r²SCAN+rVV10 was typically 35 to 45% narrower than by G₀W₀ in our tests."], "structure": {"cell": {"a": 5.702, "b": 7.829, "c": 16.692}, "sites": [["Re", "4a", 0.0965, 0.032, 0.3744], ["H", "4a", 0.0076, 0.6838, 0.9446], ["H", "4a", 0.0615, 0.5672, 0.2698], ["H", "4a", 0.074, 0.016, 0.6797], ["H", "4a", 0.1359, 0.3057, 0.9527], ["H", "4a", 0.165, 0.9174, 0.132], ["H", "4a", 0.1827, 0.5226, 0.4198], ["H", "4a", 0.2097, 0.3539, 0.7076], ["H", "4a", 0.238, 0.8666, 0.6225], ["H", "4a", 0.2419, 0.5799, 0.7228], ["C", "4a", 0.0402, 0.0485, 0.5533], ["C", "4a", 0.1678, 0.5415, 0.2168], ["C", "4a", 0.1753, 0.4412, 0.9601], ["C", "4a", 0.1819, 0.9999, 0.6262], ["O", "4a", 0.1837, 0.0257, 0.4826], ["O", "4a", 0.1939, 0.2286, 0.3446], ["O", "4a", 0.237, 0.864, 0.331], ["S", "4a", 0.2324, 0.5185, 0.5626]], "relaxed_in": "r²SCAN+rVV10", "starting_structure": "a measured one from the Crystallography Open Database"}, "values": {"spontaneous_polarisation_μC_per_cm2": 0}, "ground_state": {"method": "r²SCAN+rVV10", "program": "dft", "energy_above_hull_meV_per_atom": 210, "magnetic_order": "none"}, "notes_on_the_results": {"notes": ["The polar starting structure relaxes into one that isn't polar, and so has nothing to reverse.", "The remaining notes are on the crystal's structure and ground state.", "Its volume ends 5% smaller than in the measured structure from which it began. The calculation leaves out thermal and zero-point expansion.", "The crystal's relaxation began in space group P2_1 with 72 atoms in the primitive cell, and ended within 0.03 Å of the higher symmetry of space group P2_12_12_1."]}}